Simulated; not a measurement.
{"formula": "Yb2CdS4", "space_group": "Fd-3m", "property": "relaxed structure and ground state", "method": {"name": "PBE+D3", "program": "dft", "in_general": "The crystal is relaxed with density functional theory in a plane-wave PAW code, using PBE+D3, with spin. That is PBE, a GGA functional, with the D3(BJ) correction for dispersion forces. DFT starts from a learned potential's guess (PET-MAD or PET-OMat) where that lies near the starting structure, and from the starting structure too where the guess goes far. A few collinear magnetic orders are tried wherever a moment survives, and the relaxation keeps the starting symmetry unless such an order lowers it. All this is at 0 K, for perfectly ordered crystals, without zero-point energy, spin–orbit coupling or a Hubbard U.", "caveats": ["The ground state's runs didn't search the filling of the open d or f shell, so a state of lower energy, perhaps with a gap, may have been missed."]}, "notes": ["Yb's 4f electrons are in the valence. Functionals often place such levels poorly, and we haven't tested PBE+D3 on them."], "structure": {"origin_choice": 2, "cell": {"a": 11.057}, "sites": [["Yb", "16c", 0, 0, 0], ["Cd", "8b", 0.375, 0.375, 0.375], ["S", "32e", 0.243, 0.243, 0.243]], "relaxed_in": "PBE+D3", "starting_structure": "a calculated one from the Materials Project", "before_relaxation": {"space_group": "Fd-3m", "origin_choice": 2, "cell": {"a": 11.348}, "sites": [["Yb", "16c", 0, 0, 0], ["Cd", "8b", 0.375, 0.375, 0.375], ["S", "32e", 0.2451, 0.2451, 0.2451]]}}, "values": {"volume_Å3_per_atom": 24.14, "density_g_per_cm3": 5.77, "formation_energy_eV_per_atom": -1.415, "band_gap_eV": 0.0, "magnetic_order": "antiferromagnetic", "net_spin_moment_μB_per_formula_unit": 0.0, "largest_atomic_spin_moment_μB": 0.48}, "notes_on_the_results": {"notes": ["Relaxed Yb₂CdS₄: space group Fd-3m, 14 atoms in the primitive cell, 24.14 Å³ per atom, 5.77 g/cm³", "Neighbours: Yb has 6 S at 2.69 Å [YbS₆ octahedron, angles 87 to 93°]. Cd has 4 S at 2.53 Å [CdS₄ tetrahedron]. S has 1 Cd at 2.53 Å and 3 Yb at 2.69 Å. The shortest Yb–Yb distance is 3.91 Å.", "Formation energy: −1.415 eV per atom, from fcc Yb (space group Fm-3m), hcp Cd (space group P6_3/mmc) and orthorhombic S₈ (space group Fddd).", "Magnetism: undecided, since the lowest states are too close to rank with confidence. One has a net moment of 1.3 μB per formula unit, and the results here are for another, which is antiferromagnetic, with no net moment. Spins are opposed in 1/3 of the Yb–Yb pairs at 3.91 Å. The spins form (100) layers 2.8 Å apart, two up and two down. The moments within atomic spheres, whose radii are about 0.4 of each atom's shortest bond and so grow with it, are Yb ±0.48; S ±0.06 and ±0.03 μB. DFT often gives a metal weak moments that the real one lacks, so these may not be real.", "This is the lowest state found from 14 collinear starts. On the structure relaxed from parallel spins, rougher runs with fewer k-points give the states these energies in meV per Yb, by the share of Yb–Yb pairs that are opposed: this order (1/3 at 3.91 Å and 2/3 at 6.77 Å), −3.2; parallel, 0; half at 3.91 Å and half at 6.77 Å, +1.4; 2/3 at 3.91 Å and 2/3 at 6.77 Å, +1.6. With the full k-points, and relaxed only where that promised a gain, this state lies 3.9 meV per Yb below parallel spins. Relaxing this order promised next to no gain, so its structure is the one to which the parallel start relaxed. The list leaves out further states, from +1.7 up.", "Band gap (PBE+D3): none, so it is a metal. The density of states at the Fermi level, averaged over about 0.1 eV, is 1.36 per eV per atom."]}, "run_times": {"this_calculation": ["PBE+D3 single point, 17 runs (14 atoms): from 6 s (5×5×5 k-mesh, light settings) to 1.8 min (4×4×4 k-mesh, spin-polarised, light settings) on 4 vCPUs, summing to 12 min.", "PBE+D3 single point, 3 runs (28 atoms, spin-polarised): from 50 s (64 k-points, light settings) to 6.2 min (216 k-points) on 16 vCPUs, summing to 8.2 min.", "PBE+D3 relaxation (14 atoms, 5×5×5 k-mesh, spin-polarised, 7 steps): 46 s on 16 vCPUs (Intel Xeon).", "PBE+D3 single point with band energies (28 atoms, 216 k-points, bands at 42 k-points, spin-polarised): 3.9 min on 16 vCPUs (AMD EPYC).", "s-dftd3, D3 dispersion energies at several volumes (14 atoms): 1 s on 4 vCPUs (AMD EPYC).", "Together these used 4.3 vCPU-hours."]}}